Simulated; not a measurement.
{"formula": "AgScP2O7", "space_group": "C2", "property": "lattice thermal conductivity", "of": {"temperature_K": 300}, "method": {"name": "the phonons' Boltzmann equation with three-phonon, four-phonon and isotope scattering, and wave-like tunnelling between branches, on forces from r²SCAN", "program": "The DFT code, and phono3py 4.13, with our own scripts for the force constants, the four-phonon rates and the isotopes' scattering", "known_error": "In our test of r²SCAN near 300 K on 44 crystals that are bonded in three dimensions, it lay typically 13% above single crystals' measured values and 50% above polycrystals', and one in ten was off by a factor of 2. Our first tests had four-phonon rates from the quartic constants alone. With this record's method, on r²SCAN's or r²SCAN+rVV10's forces from the DFT code, 68 crystals' conductivities near 300 K lay a median of 12% above their measured values, and missed them by a factor of 1.3 on average. Most of those have no molecular ion."}, "notes": ["The crystal is taken as perfectly ordered, and any mixing of its elements on one kind of site, as in a solid solution, would usually lower the conductivity, and greatly if their masses differ widely.", "The conductivity is a mean over directions, for the perfect lattice as it is at 0 K, whether or not that survives to this temperature.", "The force constants were fitted to the forces in 142 randomly displaced supercells, with Born charges found by perturbation theory with r²SCAN.", "The strongest bonds set the cubic forces' share, which says little of a loosely held atom.", "The carriers' medians are weighted by the heat that each mode carries, and that of the free path needn't be the product of the other two. These medians follow whichever modes still carry the heat, so more scattering can raise them.", "Branches are counted from the lowest at each wavevector.", "The phonons' mesh has 770 wavevectors, and a listed mode's share of the heat is that of all its equivalent wavevectors together. The modes nearest Γ also stand for the longer waves that the mesh misses, so their shares, and those of the lowest frequencies, depend on the mesh. The four-phonon rates are sampled at random, so the lifetime and share of a mode that is scattered mostly that way can be far off.", "Tunnelling between branches is in the conductivity, and is left out of the shares of the heat and of the medians.", "Wavevectors q are in the reciprocal axes of the conventional cell. After ≡ comes the shortest equivalent one.", "The remaining notes are on the crystal's structure and ground state.", "r²SCAN puts Cu's and Ag's filled d levels too high, so such a compound's gap is typically 0.8 to 1.5 eV too narrow, and can close."], "caution": "Some of these results are doubtful; see the notes after them.", "values": {"conductivity_W_per_m_K": 2.4, "conductivity_by_axis_W_per_m_K": {"a": 2.5, "b": 1.7, "c": 2.9}, "principal_conductivities_W_per_m_K": [1.7, 2.5, 3.0], "isotopically_pure_conductivity_W_per_m_K": 2.4, "conductivity_in_100_nm_grains_W_per_m_K": 2.3, "conductivity_by_axis_within_one_100_nm_grain_W_per_m_K": {"a": 2.4, "b": 1.6, "c": 2.7}, "frequency_below_which_heat_is_carried_in_100_nm_grains_cm-1": {"50%": 120, "90%": 414}, "percent_of_heat_by_the_lowest_three_branches_in_100_nm_grains": 34, "lattice_thermal_diffusivity_mm2_per_s": 1.1, "isochoric_heat_capacity_MJ_per_m3_K": 2.29, "heat_carriers": {"median_free_path_nm": null, "median_speed_km_per_s": 2.4, "median_lifetime_ps": null, "percent_of_heat_capacity_that_carries_half_the_heat": null}, "frequency_below_which_heat_is_carried_cm-1": {"50%": 116, "90%": 387}, "percent_of_heat_by_frequency_cm-1": {"0 to 100": 43, "100 to 200": 29, "200 to 300": 11, "300 to 400": 6, "400 to 500": 4, "500 to 600": 3, "over 600": 3}, "percent_of_heat_by_branch": {"1": 1, "2": 18, "3": 16, "4": 14, "5": 7, "6": 6, "7 to 33": 38}, "modes_that_carry_the_most_heat": [{"branch": 4, "at": "q = (0, 1/5, 0)", "equivalent_wavevectors": 2, "frequency_cm-1": 49, "speed_km_per_s": 5.7, "lifetime_ps": null, "percent_of_heat": null}, {"branch": 3, "at": "q = (1/7, 1/5, −1/11)", "equivalent_wavevectors": 4, "frequency_cm-1": 51, "speed_km_per_s": 4.4, "lifetime_ps": null, "percent_of_heat": null}, {"branch": 4, "at": "q = (1/7, 1/5, 0)", "equivalent_wavevectors": 4, "frequency_cm-1": 67, "speed_km_per_s": 5.2, "lifetime_ps": null, "percent_of_heat": null}, {"branch": 4, "at": "q = (0, 1/5, 1/11)", "equivalent_wavevectors": 4, "frequency_cm-1": 73, "speed_km_per_s": 5.4, "lifetime_ps": null, "percent_of_heat": null}, {"branch": 2, "at": "q = (2/7, 1/5, −1/11)", "equivalent_wavevectors": 4, "frequency_cm-1": 48, "speed_km_per_s": 3.5, "lifetime_ps": null, "percent_of_heat": null}, {"branch": 4, "at": "q = (1/7, 0, 0)", "equivalent_wavevectors": 2, "frequency_cm-1": 58, "speed_km_per_s": 7.0, "lifetime_ps": null, "percent_of_heat": null}, {"branch": 3, "at": "q = (1/7, 0, 0)", "equivalent_wavevectors": 2, "frequency_cm-1": 42, "speed_km_per_s": 4.4, "lifetime_ps": null, "percent_of_heat": null}, {"branch": 2, "at": "q = (0, 0, 1/11)", "equivalent_wavevectors": 2, "frequency_cm-1": 28, "speed_km_per_s": 4.0, "lifetime_ps": null, "percent_of_heat": null}], "heat_capacity_weighted_anharmonic_linewidth_percent_of_frequency": 3.9, "that_linewidth_without_four_phonon_scattering_percent": 2.2, "cubic_forces_at_classical_thermal_displacements_percent_of_harmonic": 14, "four_phonon_percent_of_heat_carrying_phonons_scattering": 16, "tunnelling_percent_of_conductivity": 13}, "structure": {"cell": {"a": 6.813, "b": 8.518, "c": 4.669, "beta": 100.95}, "sites": [["Ag", "2a", 0, 0, 0], ["Sc", "2a", 0, 0.6177, 0], ["P", "4c", 0.2007, 0.2852, 0.417], ["O", "2b", 0, 0.212, 0.5], ["O", "4c", 0.1481, 0.7913, 0.2994], ["O", "4c", 0.1498, 0.443, 0.2728], ["O", "4c", 0.2385, 0.6635, 0.7899]], "relaxed_in": "r²SCAN", "starting_structure": "a calculated one from the Open Quantum Materials Database"}, "ground_state": {"method": "r²SCAN", "program": "dft", "energy_above_hull_meV_per_atom": 15, "magnetic_order": "none"}, "notes_on_the_results": {"notes": ["The isotopes' scattering is by Tamura's formula, with each atom's density of modes from our own sum over 30,303 wavevectors, in place of phono3py's widths.", "The four-phonon rates are our own sum of the golden rule. Beside the quartic constants, their amplitude has the cubic ones in second order, which cancel much of the quartic term where stiff bonds swing. Here four-phonon scattering still gives much of the mean linewidth. Small errors in the fitted constants can spoil that cancellation, so the linewidth may be too high, and the conductivity too low.", "Resonances, which the three-phonon rates already count, are subtracted from the four-phonon ones, and a rate that then falls below zero is set to zero.", "The direction of the lowest principal value lies along b.", "In a piezoelectric crystal single modes' lifetimes are sensitive to the dynamical quadrupoles, which are left out. So the listed modes have no lifetimes or shares of the heat, and only the speed is given for the carriers.", "The conductivity would be 37% higher without four-phonon scattering, and 1% higher in the relaxation-time approximation. The rise without four-phonon scattering is more than those collisions' share suggests, partly since it rests on modes with little other scattering, which are sampled coarsely.", "Our own correction for the longest sound waves, which phono3py's mesh samples poorly, gives 4% of the conductivity.", "The grains' walls are taken to scatter every phonon. The conductivity in grains includes 0.32 W/(m K) of tunnelling, which was calculated again with the walls' scattering added to the modes' widths. The values by axis within one grain include tunnelling.", "Tunnelling isn't calculated again for the mean values without four-phonon scattering and with one isotope of each element, but is held at 0.32 W/(m K).", "By the fitted force constants, the lowest optical mode at Γ is 35 cm⁻¹, with 66% of its kinetic energy on Ag and 19% on O; and the lowest mode of the waves that double the cell, at the zone-boundary point q = (1, 0, 0) ≡ (0, 1, 0), is 28 cm⁻¹, with 93% of its kinetic energy on Ag. Under 40 cm⁻¹ the fit can be off by tens of cm⁻¹, and can hide a weak instability. A mode can be low because its atoms are heavy, so these shares needn't show which atom is held most loosely.", "A separate calculation of its harmonic spectrum, by frozen waves, found no imaginary mode at its own wavevectors.", "The remaining notes are on the crystal's structure and ground state.", "The crystal lies 15 meV per atom above another structure of this formula, one built by analogy with a form of AgInP₂O₇, in space group P2_1/c."]}, "run_times": {"this_property": ["Drawing of randomly displaced supercells: 2 s on 4 vCPUs (AMD EPYC).", "r²SCAN single point, 54 runs: from 8 s (55 atoms, 2×2×2 k-mesh) to 21 s (55 atoms, 9 k-points) on 16 vCPUs (Intel Xeon), summing to 11 min.", "r²SCAN single point, 92 runs: from 6 s (44 atoms, 4 k-points) to 20 s (44 atoms, 2×2×2 k-mesh) on 4 vCPUs (AMD EPYC), summing to 16 min.", "r²SCAN DFPT permittivity and Born charges with their ground state (11 atoms, 75 k-points, further k-points of its own for the field's response): 16 s on 16 vCPUs (Intel Xeon).", "phono3py and our own script, phonon Boltzmann transport with three-phonon scattering and randomly sampled four-phonon processes, after a fit of force constants to given forces (11 atoms, 770 three-phonon q-points): 12 min on 16 vCPUs (AMD EPYC).", "Together these used 7.4 vCPU-hours."]}}